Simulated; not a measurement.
{"material": "ZrO2 with Ga on 6.25% of the cation sites and compensating vacancies on 1.56% of the O sites, as a (001) film at 0% biaxial strain", "wanted": "its permittivity, stiffness and piezoelectric constants", "series": ["Fluorite oxides with 2 Ga on cation sites and 1 anion vacancy, in a cell of 32 formula units, as a (001) film at 0% strain: the host changes", "ZrO2 with 2 X on cation sites and 1 anion vacancy, in a cell of 32 formula units, as a (001) film at 0% strain: the element X changes", "ZrO2 with 2n Ga on cation sites and n anion vacancies, in a cell of 32 formula units, as a (001) film at 0% strain: the number n changes", "ZrO2 with 2 Ga on cation sites and 1 anion vacancy, in a cell of 32 formula units, as a (001) film: the strain changes"], "method": "Plane-wave PAW DFT in our DFT code, at 0 K, in a neutral periodic cell of 32 formula units, Zr30Ga2O63, with a smooth cutoff centred at 570 eV (510 in HSE06). Structures were searched with the learned potential PET-MAD, and relaxed on the forces of r²SCAN+rVV10. The cations are in one fixed quasi-random arrangement. Vacancies and guest anions are on the lowest sites that a search of each stress-free phase found. The search for the tetragonal phase leans against forms in which Hf and Zr lose their eighth bond, so such a form can lie lower. The film is a bulk cell with no surfaces, whose plane is held at this strain from the same composition's stress-free polar phase (positive is tensile). It can stretch and shear out of that plane. The other phases are clamped to that plane, each in the lowest of the orientations that fit it best. One that wasn't found may last in an orientation that fits less well. Values in r²SCAN, PBEsol and LDA are each relaxed again in that functional, on its own lattice. Gaps are between the last filled and the first empty level on four k-points that include Γ, after a search for lower electronic states, and HSE06's are on the r²SCAN+rVV10 structures. Optical permittivities and Born charges are by perturbation theory, on k-points that our DFT code refines. The ions' harmonic response, the stiffness and the Berry phases are by finite differences on the k-point (¼, ¼, ¼).", "definitions": "Permittivities are relative and at fixed strain, stiffnesses are at fixed field, and piezoelectric constants are the proper ones. All are those of one domain, with no part from moving walls, hopping defects or a change of phase. Axes 1, 2 and 3 are x, y and z, which lie along or near each cell's a, b and c. In the polar phase a is the long axis, and c points along the polarisation as counted from the fluorite structure. The tetragonal phase has a cell like the fluorite's, and its fourfold axis is that of its largest shift, which is usually a. d33f is along the normal of the film, with the plane across it clamped. A mean is a third of the trace. Stiffnesses are the slopes of the stress in the strained state, and C13 is that of σ3. The effective polar frequency is that at which one vibration with all the Born charges' strength would give the ions' part of the permittivity. The shifts are means along axis 3, for a field or a strain along it, and linearity is tested only there. Coordinations are Hoppe's effective ones.", "known_errors": ["Mean errors of r²SCAN+rVV10 against measurements at room temperature, with marks that were set beforehand: monoclinic and polar fluorites' static permittivity, 17% on 4 values (mark 25%); bulk yttria-stabilised zirconia's static permittivity, 21% on 4 values (mark 20%) and 44% on 1 change with doping, which misses; doped tetragonal and cubic films' static permittivity, 41% on 6 values (mark 25%), which misses; yttria-stabilised zirconia's optical permittivity, 9% on 1 value (mark 10%).", "For HfO2 and its alloys alone, the sizes were off by these amounts: static permittivity −31 to +145% (8 values).", "For ZrO2 and its alloys alone, the sizes were off by these amounts: static permittivity −11 to +27% (6 values); optical permittivity +9% (1 value).", "Laboratories differ by up to about half on these permittivities. Stiffnesses, piezoelectric constants, strained films and uncompensated vacancies weren't checked against measurements.", "Against denser k-meshes, in one or two doped cells, the semilocal permittivities, stiffnesses and e33 moved by 0.2% at most, and the shears' e by under 2%, but the one k-point splits tetragonal HfO2's two equal principal values by up to 6%.", "In 16 polar cells VASP, along our DFT code's patterns of shifts, differed on average by 2.9% in the ions' part of ε33, 3.7% in e33 and 0.6% in C33.", "In 3 doped hafnias, the standard deviation between two or three quasi-random arrangements was 0 to 2% in the monoclinic phase's mean static permittivity, 1 to 5% in the polar one's, 18 to 39% in the tetragonal one's and 7 to 43% in e33.", "In 5 doped zirconias, the standard deviation between two or three quasi-random arrangements was 0 to 1% in the monoclinic phase's mean static permittivity, 1 to 10% in the polar one's, 2 to 7% in the tetragonal one's and 3 to 32% in e33."], "phases": {"polar orthorhombic (Pca2₁)": {"mean_static_permittivity": {"r²SCAN+rVV10": 28.2, "r²SCAN": 28.9, "PBEsol": 29.2, "LDA": 28.3}, "static_permittivity_normal_to_the_film": {"r²SCAN+rVV10": 35.5, "r²SCAN": 36.1, "PBEsol": 35.9, "LDA": 35.9}, "static_permittivity_11_22_33": {"r²SCAN+rVV10": [21.2, 27.7, 35.5], "r²SCAN": [21.5, 29.0, 36.1], "PBEsol": [22.5, 29.3, 35.9], "LDA": [21.4, 27.7, 35.9]}, "mean_optical_permittivity": {"r²SCAN+rVV10": 4.98, "r²SCAN": 4.96, "PBEsol": 5.44, "LDA": 5.42}, "e33_C_per_m2": {"r²SCAN+rVV10": -1.28, "r²SCAN": -1.11, "PBEsol": -1.2, "LDA": -1.32}, "e31_C_per_m2": {"r²SCAN+rVV10": -1.23, "r²SCAN": -1.54, "PBEsol": -1.06, "LDA": -0.27}, "e32_C_per_m2": {"r²SCAN+rVV10": -1.96, "r²SCAN": -1.93, "PBEsol": -1.81, "LDA": -1.68}, "e15_C_per_m2": {"r²SCAN+rVV10": -0.18, "r²SCAN": -0.25, "PBEsol": -0.2, "LDA": -0.05}, "e24_C_per_m2": {"r²SCAN+rVV10": 0.99, "r²SCAN": 0.99, "PBEsol": 1.02, "LDA": 1.1}, "d33f_pm_per_V": {"r²SCAN+rVV10": -3.39, "r²SCAN": -2.97, "PBEsol": -3.32, "LDA": -3.5}, "C11_C22_C33_GPa": {"r²SCAN+rVV10": [321, 380, 388], "r²SCAN": [302, 375, 387], "PBEsol": [315, 366, 373], "LDA": [345, 390, 391]}, "C23_C13_C12_GPa": {"r²SCAN+rVV10": [130, 101, 128], "r²SCAN": [129, 94, 118], "PBEsol": [128, 102, 128], "LDA": [137, 118, 148]}, "C44_C55_C66_GPa": {"r²SCAN+rVV10": [71, 60, 98], "r²SCAN": [70, 54, 92], "PBEsol": [66, 58, 94], "LDA": [68, 64, 103]}, "gap_eV": {"r²SCAN+rVV10": 4.02, "r²SCAN": 4.05, "PBEsol": 3.57, "LDA": 3.6, "HSE06": 5.14}, "lattice_constants_A": {"r²SCAN+rVV10": [5.261, 5.051, 5.078], "r²SCAN": [5.281, 5.062, 5.091], "PBEsol": [5.247, 5.041, 5.067], "LDA": [5.197, 5.007, 5.028]}, "what_explains_them_in_r²SCAN+rVV10": {"angles_deg": [90.4, 90.2, 90.0], "volume_per_cation_site_A3": 33.73, "density_g_per_cm3": 5.975, "by_element": {"Ga": {"coordination": 4.9, "bond_A": 1.959, "bader_charge_e": 2.01, "mean_born_charge_e": 3.5, "shift_against_O_pm_per_MV_per_cm": 1.19, "shift_against_O_pm_per_percent_of_strain": -1.38}, "Zr": {"coordination": 6.6, "bond_A": 2.139, "bader_charge_e": 2.69, "mean_born_charge_e": 5.34, "shift_against_O_pm_per_MV_per_cm": 1.34, "shift_against_O_pm_per_percent_of_strain": -0.95}, "O": {"coordination": 3.3, "bond_A": 2.127, "bader_charge_e": -1.34, "mean_born_charge_e": -2.65}}, "mean_stress_in_the_plane_GPa": 0.0, "anions'_mean_polar_shift_A": 0.238, "vacancies'_and_guest_anions'_sites": [{"what": "anion vacancy", "bonded_sites": ["Ga", "Zr", "Zr"], "nearest_dopant_A": 2.1}], "effective_polar_frequency_per_cm": 280, "ions'_part_of_the_permittivity_33": {"linear": 30.5, "between fields of ±1 MV/cm": 30.8}, "with_the_ions_clamped": {"e33_C_per_m2": 0.59, "C33_GPa": 431}, "ions'_part_of_e33_C_per_m2": {"linear": -1.86, "between strains of ±0.5%": -1.87}}, "second_code": {"method": "VASP 6.6.1, in r²SCAN+rVV10 at 600 eV on a shifted 2×2×2 k-mesh, from its own forces, stresses and Berry phases at our DFT code's structure, with the ions free only along our DFT code's patterns of shifts", "ions'_part_of_the_permittivity_33": {"our DFT code": 30.54, "VASP": 30.94}, "e33_C_per_m2": {"our DFT code": -1.28, "VASP": -1.34}, "C33_GPa": {"our DFT code": 388, "VASP": 387}}}, "tetragonal (P4₂/nmc)": {"orientation": "It has its fourfold axis in the film's plane.", "mean_static_permittivity": {"r²SCAN+rVV10": 42.8, "r²SCAN": 49.0, "PBEsol": 46.5, "LDA": 38.8}, "static_permittivity_normal_to_the_film": {"r²SCAN+rVV10": 55.4, "r²SCAN": 64.3, "PBEsol": 60.2, "LDA": 47.8}, "static_permittivity's_principal_values": {"r²SCAN+rVV10": [18.6, 54.1, 55.8], "r²SCAN": [18.6, 59.0, 69.3], "PBEsol": [19.9, 58.6, 61.2], "LDA": [20.0, 47.8, 48.5]}, "mean_optical_permittivity": {"r²SCAN+rVV10": 4.99, "r²SCAN": 4.96, "PBEsol": 5.45, "LDA": 5.45}, "gap_eV": {"r²SCAN+rVV10": 4.29, "r²SCAN": 4.3, "PBEsol": 3.86, "LDA": 3.9, "HSE06": 5.42}, "lattice_constants_A": {"r²SCAN+rVV10": [5.261, 5.051, 5.067], "r²SCAN": [5.281, 5.062, 5.081], "PBEsol": [5.247, 5.041, 5.055], "LDA": [5.197, 5.007, 5.011]}, "share_of_Hf_and_Zr_with_eight_bonds_of_those_that_vacancies_allow": {"r²SCAN+rVV10": 0.95, "r²SCAN": 0.88, "PBEsol": 0.91, "LDA": 0.99}, "what_explains_them_in_r²SCAN+rVV10": {"angles_deg": [89.6, 88.9, 90.0], "volume_per_cation_site_A3": 33.65, "density_g_per_cm3": 5.989, "by_element": {"Ga": {"coordination": 4.0, "bond_A": 1.884, "bader_charge_e": 1.99, "mean_born_charge_e": 3.32, "shift_against_O_pm_per_MV_per_cm": 1.32}, "Zr": {"coordination": 6.3, "bond_A": 2.141, "bader_charge_e": 2.69, "mean_born_charge_e": 5.37, "shift_against_O_pm_per_MV_per_cm": 2.13}, "O": {"coordination": 3.1, "bond_A": 2.122, "bader_charge_e": -1.34, "mean_born_charge_e": -2.66}}, "mean_stress_in_the_plane_GPa": 1.1, "anions'_mean_tetragonal_shift_along_a_b_c_A": [0.3, 0.0, 0.04], "vacancies'_and_guest_anions'_sites": [{"what": "anion vacancy", "bonded_sites": ["Ga", "Zr", "Zr", "Zr"], "nearest_dopant_A": 2.4}], "effective_polar_frequency_per_cm": 219, "ions'_part_of_the_permittivity_33": {"linear": 50.3, "between fields of ±1 MV/cm": 50.3}}}, "monoclinic (P2₁/c)": {"orientation": "It has its long axis (when stress-free) along the film's normal and its twofold axis in the film's plane.", "mean_static_permittivity": {"r²SCAN+rVV10": 19.7, "r²SCAN": 19.9, "PBEsol": 20.5, "LDA": 19.4}, "static_permittivity_normal_to_the_film": {"r²SCAN+rVV10": 16.7, "r²SCAN": 17.0, "PBEsol": 17.4, "LDA": 16.5}, "static_permittivity's_principal_values": {"r²SCAN+rVV10": [16.4, 21.0, 21.7], "r²SCAN": [16.6, 21.2, 22.0], "PBEsol": [17.1, 21.9, 22.5], "LDA": [16.2, 20.7, 21.4]}, "mean_optical_permittivity": {"r²SCAN+rVV10": 4.84, "r²SCAN": 4.81, "PBEsol": 5.25, "LDA": 5.25}, "gap_eV": {"r²SCAN+rVV10": 4.13, "r²SCAN": 4.13, "PBEsol": 3.56, "LDA": 3.57, "HSE06": 5.22}, "lattice_constants_A": {"r²SCAN+rVV10": [5.261, 5.051, 5.282], "r²SCAN": [5.281, 5.062, 5.314], "PBEsol": [5.247, 5.041, 5.291], "LDA": [5.197, 5.007, 5.236]}, "what_explains_them_in_r²SCAN+rVV10": {"angles_deg": [98.5, 90.4, 90.0], "volume_per_cation_site_A3": 34.7, "density_g_per_cm3": 5.809, "by_element": {"Ga": {"coordination": 5.2, "bond_A": 1.99, "bader_charge_e": 1.99, "mean_born_charge_e": 3.51, "shift_against_O_pm_per_MV_per_cm": 0.87}, "Zr": {"coordination": 6.6, "bond_A": 2.135, "bader_charge_e": 2.68, "mean_born_charge_e": 5.26, "shift_against_O_pm_per_MV_per_cm": 0.46}, "O": {"coordination": 3.4, "bond_A": 2.127, "bader_charge_e": -1.34, "mean_born_charge_e": -2.62}}, "mean_stress_in_the_plane_GPa": -0.2, "vacancies'_and_guest_anions'_sites": [{"what": "anion vacancy", "bonded_sites": ["Ga", "Zr", "Zr"], "nearest_dopant_A": 2.1}], "effective_polar_frequency_per_cm": 345, "ions'_part_of_the_permittivity_33": {"linear": 12.1, "between fields of ±1 MV/cm": 12.1}}}}, "r²SCAN+rVV10_structure_of_the_polar_phase": {"cell_A": [[10.522, 0.0, 0.0], [0.0, 10.101, 0.0], [-0.034, -0.066, 10.156]], "fractional_positions": {"Ga": "0.9998 0.9963 0.9931; 0.7754 0.5063 0.7340", "Zr": "0.9863 0.9933 0.4986; 0.0126 0.7611 0.7531; 0.0149 0.7637 0.2418; 0.9786 0.4923 0.9953; 0.9884 0.4947 0.4978; 0.0038 0.2545 0.7510; 0.0163 0.2547 0.2502; 0.7648 0.9905 0.7541; 0.7576 0.9879 0.2567; 0.7372 0.7498 0.9878; 0.7354 0.7575 0.5014; 0.7668 0.4910 0.2531; 0.7287 0.2714 0.9837; 0.7387 0.2651 0.5105; 0.4910 0.9897 0.0030; 0.4855 0.9922 0.5036; 0.5135 0.7515 0.7497; 0.5169 0.7527 0.2492; 0.4783 0.4896 0.0044; 0.4867 0.4916 0.5048; 0.5082 0.2563 0.7495; 0.5218 0.2569 0.2557; 0.2642 0.9907 0.7550; 0.2681 0.9917 0.2510; 0.2373 0.7562 0.0013; 0.2337 0.7585 0.5007; 0.2591 0.4928 0.7506; 0.2645 0.4884 0.2541; 0.2300 0.2527 0.0008; 0.2357 0.2582 0.5039", "O": "0.8621 0.8538 0.8671; 0.8859 0.8609 0.6202; 0.8620 0.8544 0.3688; 0.8957 0.9029 0.1161; 0.9296 0.5973 0.8230; 0.8188 0.5933 0.5700; 0.9348 0.5930 0.3192; 0.8192 0.5955 0.0804; 0.8461 0.3757 0.8612; 0.8908 0.3614 0.6196; 0.8667 0.3569 0.3719; 0.8813 0.3426 0.1146; 0.9119 0.1090 0.8687; 0.8278 0.1029 0.5936; 0.9259 0.0939 0.3249; 0.6133 0.8863 0.8737; 0.6359 0.8960 0.6246; 0.6151 0.8930 0.3738; 0.6461 0.8810 0.1235; 0.6798 0.6455 0.8174; 0.5656 0.6633 0.5682; 0.6821 0.6552 0.3246; 0.5665 0.6549 0.0700; 0.5934 0.3752 0.8877; 0.6408 0.4006 0.6387; 0.6177 0.3924 0.3814; 0.6338 0.3929 0.1283; 0.6718 0.1511 0.8259; 0.5707 0.1621 0.5741; 0.6855 0.1563 0.3356; 0.6074 0.1363 0.0904; 0.3646 0.8561 0.8765; 0.3849 0.8574 0.6265; 0.3653 0.8565 0.3757; 0.3951 0.8579 0.1248; 0.4276 0.5901 0.8249; 0.3177 0.5922 0.5730; 0.4330 0.5880 0.3226; 0.3132 0.5889 0.0774; 0.3501 0.3580 0.8754; 0.3844 0.3597 0.6264; 0.3679 0.3542 0.3780; 0.3863 0.3500 0.1272; 0.4283 0.0936 0.8325; 0.3226 0.0951 0.5804; 0.4357 0.0918 0.3259; 0.3284 0.0940 0.0765; 0.1108 0.8988 0.8827; 0.1356 0.8950 0.6271; 0.1129 0.8930 0.3757; 0.1507 0.8808 0.1320; 0.1798 0.6613 0.8229; 0.0684 0.6597 0.5749; 0.1798 0.6570 0.3228; 0.0622 0.6602 0.0671; 0.1021 0.3880 0.8737; 0.1345 0.3919 0.6251; 0.1176 0.3911 0.3750; 0.1327 0.3893 0.1241; 0.1729 0.1548 0.8242; 0.0695 0.1556 0.5780; 0.1812 0.1549 0.3292; 0.0702 0.1428 0.0819"}}, "run_times": ["one phase's search with PET-MAD, and its r²SCAN+rVV10 relaxations in our DFT code, 3 runs (95 atoms): 657 to 851 s each on 4 vCPUs (AMD EPYC).", "one phase's search with PET-MAD, and its r²SCAN+rVV10 relaxations in our DFT code, 3 runs (95 atoms): 830 to 1,547 s each on 8 vCPUs (AMD EPYC).", "one phase's r²SCAN+rVV10 relaxations in our DFT code as a clamped film, with starts and steps from PET-MAD, 3 runs (95 atoms): 228 to 567 s each on 8 vCPUs (AMD EPYC, Intel Xeon).", "r²SCAN+rVV10 relaxations and responses to fields and strains, for 3 phases, in our DFT code (95 atoms): 2,364 s on 16 vCPUs (AMD EPYC).", "the phases relaxed again in r²SCAN, in our DFT code, with steps from PET-MAD (95 atoms): 350 s on 8 vCPUs (Intel Xeon).", "r²SCAN relaxations and responses to fields and strains, for 3 phases, in our DFT code (95 atoms): 2,409 s on 16 vCPUs (Intel Xeon).", "the phases relaxed again in PBEsol, in our DFT code, with steps from PET-MAD (95 atoms): 261 s on 8 vCPUs (Intel Xeon).", "PBEsol relaxations and responses to fields and strains, for 3 phases, in our DFT code (95 atoms): 1,076 s on 16 vCPUs (Intel Xeon).", "the phases relaxed again in LDA, in our DFT code, with steps from PET-MAD (95 atoms): 135 s on 8 vCPUs (AMD EPYC).", "LDA relaxations and responses to fields and strains, for 3 phases, in our DFT code (95 atoms): 772 s on 16 vCPUs (AMD EPYC).", "HSE06 single points in our DFT code, with a search for lower electronic states (95 atoms): 790 s on 16 vCPUs (Intel Xeon)."]}